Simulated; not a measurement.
{"material": "amorphous Zr₀.₈Hf₀.₂O₁.₂₂N₀.₅₂ on Ge", "family": "amorphous insulators on silicon, germanium and other cubic channels", "design": {"channel": "Ge", "host": "Zr", "guest": "Hf", "share": 0.2, "nitrogen": 0.3}, "what": "one periodic stack of amorphous Zr₀.₈Hf₀.₂O₁.₂₂N₀.₅₂ and Ge(001), with two interfaces", "formula": "Hf9Zr37Ge88N28O66", "method": "A stack is periodic, with two abrupt interfaces on Ge(001), and has no native oxide, interlayer, hydrogen or fixed charge. The insulator has just enough extra anions to take the electrons of the faces' cut bonds. The insulator was melted and quenched between the faces by the learned potential PET-MAD, with every mass set to 25 u, under restraints that keep the channel whole, its back bonds free of anions, the anions apart and the film unpolarised. Then r²SCAN relaxed it for up to about eight steps at one k-point, with the channel's inner planes held, and lined up the two sides by the potentials at their atoms. The insulator's edges are medians over 6 cells of the glass alone, which PET-MAD quenched and r²SCAN relaxed. They are from PBE0 with 1/ε∞ of exact exchange, in one snapshot of PET-MAD's zero-point and 300 K vibrations. The channel's edges are HSE06's at r²SCAN's lattice, with the valence edge raised as spin–orbit coupling raises r²SCAN's. The code is our DFT code, but for the channel's lattice and spin–orbit shift and the glass's ε∞, which are VASP's.", "check_against_measurements": {"summary": "This method failed its check, against internal photoemission from one group on 12 channels and photoemission from seven groups on silicon. Between channels, a change in the insulator's conduction edge over the channel's valence edge was 0.68 eV off (root mean square), where 0.5 was allowed and predicting no change gives 0.70. A change of insulator was 0.69 eV off for electrons, against 0.64, and 0.87 for holes, against 0.92. Without silica, both were about twice as far off as predicting no change. Against internal photoemission, the conduction edges of insulators other than silica lay 0.5 eV too low on silicon, on average, and 0.5 eV too high on germanium. Barriers for holes were 0.7 eV too high on average, and Al₂O₃'s and HfO₂'s on silicon 0.9 to 2.3 eV too high. Nine of the alloy channels weren't compared, SiGe among them. The channel's gap, which the barrier for electrons subtracts, is unchecked, as are the density, the permittivity and the bonds.", "properties": {}}, "caveats": ["The potential feels no long-range field, and it sets where the ions near the interface end up, and so the interface's dipole. Melting eight pairs again in r²SCAN moved their mean barriers by up to 0.7 eV, and the standard errors leave that out.", "A stack has a gap if r²SCAN gives it over 0.3 eV at its one k-point. The others are averaged in, and the mean is unsound if they are the majority.", "By our own rule, a cell is partly crystallised if its cations' strongest Bragg peak is over half a perfect crystal's. Glassy ones have 0.15 to 0.4 of it, and some lie between.", "The hybrid's gaps of these glasses can miss those of real films by about 2 eV either way. Silica's is 9.9 eV against a measured 8.9 (Afanas'ev and Stesmans, 2000)."], "this_stack": {"electron_barrier_ev": 1.119, "hole_barrier_ev": 2.249, "r2scan_gap_at_one_k_point_ev": 0.123}, "mean_of_all_stacks": {"electron_barrier_ev": 1.471, "hole_barrier_ev": 1.901, "percent_with_a_gap": 60.0}, "partly_crystallised": false, "strongest_bragg_peak_of_the_cations": 0.259, "mean_atom_of_the_channel_faces": {"bonds_to_insulator_anions": 1.688, "bonds_to_insulator_cations": 0.125, "bonds_along_the_face": 0.125, "share_with_under_four_bonds": 0.125}, "largest_force_left_ev_angstrom": 0.829, "quench_ps": 13.8, "structure_from_learned_potential": {"lattice_angstrom": [[11.361, 0.0, 0.0], [0.0, 11.361, 0.0], [0.0, 0.0, 32.278]], "sites_fractional": [["Ge", 0.9507, 0.9495, 0.4453], ["Ge", 0.2838, 0.2925, 0.4506], ["Ge", 0.0182, 0.5242, 0.4419], ["Ge", 0.3097, 0.7933, 0.4382], ["Ge", 0.5037, 0.0028, 0.4352], ["Ge", 0.7032, 0.1974, 0.4345], ["Ge", 0.4798, 0.4906, 0.4391], ["Ge", 0.7862, 0.7917, 0.4387], ["Ge", 0.1371, 0.3827, 0.3995], ["Ge", 0.3693, 0.136, 0.3993], ["Ge", 0.1231, 0.8767, 0.3994], ["Ge", 0.3832, 0.6308, 0.3928], ["Ge", 0.6214, 0.373, 0.3978], ["Ge", 0.8816, 0.1127, 0.4], ["Ge", 0.6309, 0.8754, 0.3938], ["Ge", 0.8683, 0.6244, 0.3982], ["Ge", 0.0049, 0.2529, 0.3562], ["Ge", 0.2468, 0.0055, 0.3546], ["Ge", 0.0012, 0.7457, 0.3538], ["Ge", 0.2517, 0.5041, 0.3516], ["Ge", 0.4968, 0.2498, 0.3526], ["Ge", 0.7522, 0.0024, 0.3512], ["Ge", 0.5065, 0.7533, 0.3504], ["Ge", 0.7481, 0.4981, 0.3536], ["Ge", 0.125, 0.125, 0.308], ["Ge", 0.375, 0.375, 0.308], ["Ge", 0.125, 0.625, 0.308], ["Ge", 0.375, 0.875, 0.308], ["Ge", 0.625, 0.125, 0.308], ["Ge", 0.875, 0.375, 0.308], ["Ge", 0.625, 0.625, 0.308], ["Ge", 0.875, 0.875, 0.308], ["Ge", 0.0, 0.0, 0.264], ["Ge", 0.25, 0.25, 0.264], ["Ge", 0.0, 0.5, 0.264], ["Ge", 0.25, 0.75, 0.264], ["Ge", 0.5, 0.0, 0.264], ["Ge", 0.75, 0.25, 0.264], ["Ge", 0.5, 0.5, 0.264], ["Ge", 0.75, 0.75, 0.264], ["Ge", 0.125, 0.375, 0.22], ["Ge", 0.375, 0.125, 0.22], ["Ge", 0.125, 0.875, 0.22], ["Ge", 0.375, 0.625, 0.22], ["Ge", 0.625, 0.375, 0.22], ["Ge", 0.875, 0.125, 0.22], ["Ge", 0.625, 0.875, 0.22], ["Ge", 0.875, 0.625, 0.22], ["Ge", 0.0, 0.25, 0.176], ["Ge", 0.25, 0.0, 0.176], ["Ge", 0.0, 0.75, 0.176], ["Ge", 0.25, 0.5, 0.176], ["Ge", 0.5, 0.25, 0.176], ["Ge", 0.75, 0.0, 0.176], ["Ge", 0.5, 0.75, 0.176], ["Ge", 0.75, 0.5, 0.176], ["Ge", 0.125, 0.125, 0.132], ["Ge", 0.375, 0.375, 0.132], ["Ge", 0.125, 0.625, 0.132], ["Ge", 0.375, 0.875, 0.132], ["Ge", 0.625, 0.125, 0.132], ["Ge", 0.875, 0.375, 0.132], ["Ge", 0.625, 0.625, 0.132], ["Ge", 0.875, 0.875, 0.132], ["Ge", 0.9936, 0.0049, 0.0821], ["Ge", 0.2514, 0.2443, 0.0873], ["Ge", 0.007, 0.4904, 0.0895], ["Ge", 0.2546, 0.7479, 0.0889], ["Ge", 0.5008, 0.0025, 0.088], ["Ge", 0.7483, 0.2464, 0.082], ["Ge", 0.5058, 0.498, 0.0862], ["Ge", 0.7499, 0.7515, 0.087], ["Ge", 0.1178, 0.3553, 0.0434], ["Ge", 0.3816, 0.1281, 0.0417], ["Ge", 0.1393, 0.8774, 0.0439], ["Ge", 0.3813, 0.6257, 0.0445], ["Ge", 0.622, 0.3768, 0.0355], ["Ge", 0.856, 0.1162, 0.0303], ["Ge", 0.6051, 0.8619, 0.0445], ["Ge", 0.8908, 0.6254, 0.0488], ["Ge", 0.9831, 0.2637, 0.9872], ["Ge", 0.2853, 0.9781, 0.9975], ["Ge", 0.0556, 0.7097, 0.0076], ["Ge", 0.25, 0.4884, 0.0079], ["Ge", 0.4513, 0.285, 0.9897], ["Ge", 0.6984, 0.9758, 0.9883], ["Ge", 0.4951, 0.743, 0.9904], ["Ge", 0.7967, 0.4843, 0.0029], ["N", 0.3272, 0.3832, 0.9701], ["Zr", 0.1909, 0.9976, 0.6747], ["O", 0.622, 0.0484, 0.6003], ["O", 0.0952, 0.2479, 0.5688], ["O", 0.6179, 0.7346, 0.612], ["N", 0.3933, 0.5739, 0.6161], ["Hf", 0.2349, 0.1273, 0.5502], ["Zr", 0.4884, 0.273, 0.6931], ["O", 0.6509, 0.3637, 0.7041], ["N", 0.7101, 0.528, 0.8663], ["N", 0.8216, 0.942, 0.7568], ["N", 0.8097, 0.1373, 0.6569], ["N", 0.4844, 0.7427, 0.5466], ["O", 0.0527, 0.7571, 0.5541], ["O", 0.943, 0.588, 0.9015], ["O", 0.0456, 0.2103, 0.9367], ["Zr", 0.6845, 0.7329, 0.5475], ["O", 0.0097, 0.7542, 0.9562], ["N", 0.6084, 0.0081, 0.9408], ["Zr", 0.7617, 0.5003, 0.7246], ["N", 0.2367, 0.5279, 0.8934], ["Hf", 0.4489, 0.1744, 0.8367], ["Zr", 0.1612, 0.6327, 0.5895], ["O", 0.7609, 0.8751, 0.5651], ["Zr", 0.5807, 0.6538, 0.8747], ["N", 0.305, 0.9293, 0.7253], ["O", 0.693, 0.6707, 0.7306], ["O", 0.8807, 0.3701, 0.6981], ["O", 0.409, 0.0434, 0.7956], ["O", 0.0748, 0.1666, 0.6736], ["O", 0.03, 0.5048, 0.5675], ["N", 0.5544, 0.2708, 0.6344], ["O", 0.6016, 0.2714, 0.8485], ["O", 0.8064, 0.8714, 0.9719], ["O", 0.4274, 0.8244, 0.8803], ["Zr", 0.1924, 0.8155, 0.7595], ["O", 0.6729, 0.9271, 0.6772], ["Hf", 0.4251, 0.5697, 0.5287], ["Zr", 0.6867, 0.7308, 0.6684], ["O", 0.7098, 0.3201, 0.9302], ["N", 0.3688, 0.4156, 0.4696], ["Zr", 0.1889, 0.3015, 0.8091], ["O", 0.5542, 0.8768, 0.7584], ["Zr", 0.0083, 0.7457, 0.6774], ["N", 0.1271, 0.8551, 0.6453], ["Zr", 0.2574, 0.6366, 0.8391], ["N", 0.0366, 0.6148, 0.6375], ["O", 0.1235, 0.4399, 0.7155], ["O", 0.4726, 0.2352, 0.936], ["Zr", 0.7274, 0.799, 0.7757], ["O", 0.2219, 0.2413, 0.4996], ["O", 0.0689, 0.9233, 0.7221], ["N", 0.3718, 0.1297, 0.6855], ["N", 0.2697, 0.0487, 0.948], ["O", 0.8715, 0.8385, 0.8823], ["Zr", 0.4823, 0.9331, 0.7015], ["O", 0.5217, 0.461, 0.56], ["O", 0.8957, 0.1609, 0.7403], ["Zr", 0.4636, 0.0968, 0.6118], ["Zr", 0.4756, 0.8865, 0.8179], ["Hf", 0.1064, 0.6206, 0.9214], ["N", 0.3044, 0.6178, 0.6383], ["N", 0.9061, 0.3982, 0.9718], ["O", 0.7619, 0.5773, 0.9573], ["Hf", 0.9814, 0.0252, 0.7701], ["O", 0.0803, 0.9, 0.8032], ["O", 0.0434, 0.3669, 0.7834], ["Zr", 0.749, 0.061, 0.7143], ["Zr", 0.728, 0.4073, 0.8235], ["O", 0.5305, 0.5851, 0.4784], ["Zr", 0.8386, 0.7383, 0.9346], ["Zr", 0.9439, 0.1804, 0.8762], ["Zr", 0.026, 0.5456, 0.7625], ["O", 0.4145, 0.9381, 0.6379], ["O", 0.3442, 0.3028, 0.8676], ["N", 0.6377, 0.8098, 0.8332], ["Hf", 0.4279, 0.9683, 0.9151], ["O", 0.9254, 0.6213, 0.7205], ["Zr", 0.2638, 0.5311, 0.6954], ["O", 0.2754, 0.7865, 0.5791], ["Zr", 0.0936, 0.8059, 0.4972], ["Zr", 0.0245, 0.2763, 0.723], ["Zr", 0.0885, 0.917, 0.5871], ["Zr", 0.7747, 0.968, 0.6166], ["Zr", 0.3167, 0.1178, 0.7484], ["O", 0.7929, 0.6084, 0.5696], ["N", 0.1757, 0.9599, 0.5276], ["O", 0.1238, 0.219, 0.8615], ["N", 0.1086, 0.6623, 0.8011], ["Zr", 0.8931, 0.5303, 0.6094], ["O", 0.8679, 0.72, 0.8028], ["O", 0.3632, 0.3924, 0.6687], ["N", 0.4069, 0.9026, 0.4643], ["O", 0.1412, 0.7423, 0.8782], ["O", 0.8669, 0.3347, 0.8642], ["N", 0.9424, 0.0242, 0.5951], ["Zr", 0.7479, 0.301, 0.6531], ["O", 0.3261, 0.7829, 0.8026], ["O", 0.5846, 0.1174, 0.7206], ["Hf", 0.359, 0.8718, 0.5284], ["O", 0.8496, 0.8082, 0.6525], ["O", 0.7594, 0.5556, 0.6591], ["Zr", 0.9978, 0.7763, 0.837], ["N", 0.1461, 0.163, 0.7615], ["O", 0.055, 0.6633, 0.464], ["O", 0.877, 0.3426, 0.6113], ["N", 0.5534, 0.0329, 0.8637], ["O", 0.3945, 0.0308, 0.5548], ["O", 0.9435, 0.0892, 0.8266], ["O", 0.6657, 0.77, 0.9141], ["O", 0.3317, 0.0814, 0.8747], ["O", 0.6115, 0.4526, 0.7795], ["Zr", 0.3819, 0.4422, 0.9097], ["O", 0.1612, 0.6792, 0.7185], ["O", 0.7939, 0.0885, 0.8937], ["Zr", 0.432, 0.4575, 0.7871], ["O", 0.2648, 0.7423, 0.4911], ["N", 0.2619, 0.5063, 0.5534], ["Zr", 0.4294, 0.385, 0.6047], ["O", 0.5033, 0.7639, 0.6793], ["N", 0.3801, 0.2751, 0.7812], ["O", 0.4425, 0.5781, 0.8361], ["O", 0.8469, 0.4742, 0.7796], ["O", 0.0255, 0.4258, 0.4841], ["O", 0.2533, 0.472, 0.8064], ["Zr", 0.2362, 0.1902, 0.9128], ["Hf", 0.8194, 0.4505, 0.9136], ["Hf", 0.6994, 0.9225, 0.8825], ["N", 0.1544, 0.5991, 0.9833], ["N", 0.607, 0.1035, 0.46], ["O", 0.1847, 0.0635, 0.6089], ["Zr", 0.1276, 0.3974, 0.5335], ["O", 0.5004, 0.5622, 0.9192], ["O", 0.7383, 0.751, 0.4881], ["Zr", 0.4344, 0.7572, 0.6154], ["Zr", 0.6377, 0.1798, 0.9076], ["Zr", 0.9887, 0.1796, 0.6176], ["O", 0.3948, 0.8717, 0.9742], ["O", 0.3912, 0.5395, 0.7365], ["O", 0.3541, 0.2352, 0.5838]]}, "structure_after_r2scan": {"lattice_angstrom": [[11.361, 0.0, 0.0], [0.0, 11.361, 0.0], [0.0, 0.0, 32.278]], "sites_fractional": [["Ge", 0.9514, 0.9494, 0.4474], ["Ge", 0.2737, 0.2919, 0.4513], ["Ge", 0.0168, 0.5299, 0.4432], ["Ge", 0.3063, 0.7963, 0.4399], ["Ge", 0.4998, 0.0047, 0.4354], ["Ge", 0.7014, 0.1992, 0.4333], ["Ge", 0.4699, 0.4927, 0.4388], ["Ge", 0.7862, 0.7932, 0.441], ["Ge", 0.1305, 0.385, 0.4001], ["Ge", 0.3631, 0.1383, 0.3989], ["Ge", 0.1202, 0.8775, 0.4003], ["Ge", 0.3775, 0.6343, 0.3924], ["Ge", 0.6188, 0.3783, 0.3983], ["Ge", 0.8828, 0.1091, 0.4002], ["Ge", 0.6296, 0.8737, 0.3951], ["Ge", 0.8652, 0.6264, 0.3995], ["Ge", 0.0033, 0.2521, 0.3562], ["Ge", 0.2455, 0.0028, 0.3546], ["Ge", 0.0015, 0.7451, 0.3547], ["Ge", 0.2493, 0.5028, 0.3521], ["Ge", 0.4961, 0.2502, 0.3534], ["Ge", 0.7494, 0.0016, 0.3521], ["Ge", 0.5058, 0.7536, 0.3506], ["Ge", 0.7486, 0.4994, 0.3536], ["Ge", 0.125, 0.125, 0.308], ["Ge", 0.375, 0.375, 0.308], ["Ge", 0.125, 0.625, 0.308], ["Ge", 0.375, 0.875, 0.308], ["Ge", 0.625, 0.125, 0.308], ["Ge", 0.875, 0.375, 0.308], ["Ge", 0.625, 0.625, 0.308], ["Ge", 0.875, 0.875, 0.308], ["Ge", 0.0, 0.0, 0.264], ["Ge", 0.25, 0.25, 0.264], ["Ge", 0.0, 0.5, 0.264], ["Ge", 0.25, 0.75, 0.264], ["Ge", 0.5, 0.0, 0.264], ["Ge", 0.75, 0.25, 0.264], ["Ge", 0.5, 0.5, 0.264], ["Ge", 0.75, 0.75, 0.264], ["Ge", 0.125, 0.375, 0.22], ["Ge", 0.375, 0.125, 0.22], ["Ge", 0.125, 0.875, 0.22], ["Ge", 0.375, 0.625, 0.22], ["Ge", 0.625, 0.375, 0.22], ["Ge", 0.875, 0.125, 0.22], ["Ge", 0.625, 0.875, 0.22], ["Ge", 0.875, 0.625, 0.22], ["Ge", 0.0, 0.25, 0.176], ["Ge", 0.25, 0.0, 0.176], ["Ge", 0.0, 0.75, 0.176], ["Ge", 0.25, 0.5, 0.176], ["Ge", 0.5, 0.25, 0.176], ["Ge", 0.75, 0.0, 0.176], ["Ge", 0.5, 0.75, 0.176], ["Ge", 0.75, 0.5, 0.176], ["Ge", 0.125, 0.125, 0.132], ["Ge", 0.375, 0.375, 0.132], ["Ge", 0.125, 0.625, 0.132], ["Ge", 0.375, 0.875, 0.132], ["Ge", 0.625, 0.125, 0.132], ["Ge", 0.875, 0.375, 0.132], ["Ge", 0.625, 0.625, 0.132], ["Ge", 0.875, 0.875, 0.132], ["Ge", 0.9935, 0.0034, 0.083], ["Ge", 0.2505, 0.245, 0.0887], ["Ge", 0.0074, 0.4904, 0.0897], ["Ge", 0.2559, 0.7456, 0.0888], ["Ge", 0.5024, 0.0013, 0.0887], ["Ge", 0.7472, 0.2457, 0.0825], ["Ge", 0.5049, 0.4978, 0.0868], ["Ge", 0.7509, 0.7515, 0.0879], ["Ge", 0.1202, 0.356, 0.0437], ["Ge", 0.3794, 0.1278, 0.0443], ["Ge", 0.1366, 0.8746, 0.0447], ["Ge", 0.3831, 0.6236, 0.0436], ["Ge", 0.6192, 0.375, 0.0362], ["Ge", 0.8575, 0.116, 0.0313], ["Ge", 0.6067, 0.8596, 0.0459], ["Ge", 0.8907, 0.6262, 0.0492], ["Ge", 0.9816, 0.2658, 0.99], ["Ge", 0.2796, 0.983, 0.0012], ["Ge", 0.0582, 0.7053, 0.0083], ["Ge", 0.253, 0.4827, 0.0067], ["Ge", 0.4486, 0.2767, 0.9904], ["Ge", 0.706, 0.9742, 0.9921], ["Ge", 0.4931, 0.7493, 0.9917], ["Ge", 0.7936, 0.483, 0.0061], ["N", 0.3271, 0.3735, 0.9669], ["Zr", 0.2005, 0.9922, 0.6731], ["O", 0.5901, 0.046, 0.6119], ["O", 0.079, 0.2543, 0.5706], ["O", 0.6308, 0.7812, 0.6144], ["N", 0.4179, 0.5999, 0.6265], ["Hf", 0.2203, 0.134, 0.5517], ["Zr", 0.4406, 0.3301, 0.688], ["O", 0.6196, 0.3642, 0.706], ["N", 0.6989, 0.5272, 0.8703], ["N", 0.8216, 0.9397, 0.7635], ["N", 0.7849, 0.1452, 0.6591], ["N", 0.4907, 0.7624, 0.5485], ["O", 0.0472, 0.7616, 0.5573], ["O", 0.9358, 0.5856, 0.9046], ["O", 0.046, 0.217, 0.9397], ["Zr", 0.6893, 0.7471, 0.5508], ["O", 0.0126, 0.7544, 0.9573], ["N", 0.6196, 0.0036, 0.9436], ["Zr", 0.7339, 0.4894, 0.7292], ["N", 0.2269, 0.5283, 0.8933], ["Hf", 0.4464, 0.174, 0.8407], ["Zr", 0.1575, 0.6437, 0.5933], ["O", 0.7553, 0.8994, 0.5622], ["Zr", 0.5758, 0.6585, 0.8787], ["N", 0.3074, 0.9434, 0.7284], ["O", 0.692, 0.6693, 0.7333], ["O", 0.8557, 0.3699, 0.7045], ["O", 0.4082, 0.045, 0.799], ["O", 0.0579, 0.1811, 0.6755], ["O", 0.0246, 0.5167, 0.5725], ["N", 0.5263, 0.2986, 0.6323], ["O", 0.6009, 0.2713, 0.8518], ["O", 0.813, 0.868, 0.9758], ["O", 0.4297, 0.8346, 0.8854], ["Zr", 0.1978, 0.8236, 0.7621], ["O", 0.6898, 0.9181, 0.6826], ["Hf", 0.4104, 0.6042, 0.5263], ["Zr", 0.6941, 0.7246, 0.6698], ["O", 0.6905, 0.3285, 0.9344], ["N", 0.3638, 0.4114, 0.4686], ["Zr", 0.178, 0.3017, 0.8103], ["O", 0.5456, 0.8534, 0.764], ["Zr", 0.015, 0.7536, 0.6824], ["N", 0.1259, 0.8552, 0.643], ["Zr", 0.2496, 0.6376, 0.84], ["N", 0.0608, 0.6056, 0.6465], ["O", 0.1003, 0.4487, 0.7207], ["O", 0.4751, 0.2017, 0.9413], ["Zr", 0.7276, 0.7929, 0.7799], ["O", 0.2077, 0.248, 0.5008], ["O", 0.07, 0.9181, 0.7225], ["N", 0.3621, 0.1668, 0.687], ["N", 0.2647, 0.0549, 0.9522], ["O", 0.8721, 0.8393, 0.8848], ["Zr", 0.4902, 0.9233, 0.7103], ["O", 0.5053, 0.4923, 0.5568], ["O", 0.8902, 0.1576, 0.7428], ["Zr", 0.4376, 0.12, 0.6198], ["Zr", 0.4745, 0.8915, 0.8239], ["Hf", 0.0996, 0.6201, 0.9224], ["N", 0.3251, 0.6425, 0.6401], ["N", 0.8993, 0.3962, 0.9742], ["O", 0.7571, 0.5783, 0.961], ["Hf", 0.9812, 0.027, 0.7725], ["O", 0.0811, 0.9037, 0.8052], ["O", 0.0286, 0.3662, 0.7879], ["Zr", 0.7445, 0.0578, 0.7183], ["Zr", 0.7153, 0.4041, 0.828], ["O", 0.5101, 0.599, 0.4761], ["Zr", 0.8382, 0.7355, 0.9381], ["Zr", 0.9471, 0.185, 0.8789], ["Zr", 0.9972, 0.5497, 0.7704], ["O", 0.3796, 0.9512, 0.6469], ["O", 0.3513, 0.3062, 0.8734], ["N", 0.6384, 0.8127, 0.8373], ["Hf", 0.4298, 0.9803, 0.921], ["O", 0.9337, 0.6375, 0.724], ["Zr", 0.2273, 0.5356, 0.6924], ["O", 0.2837, 0.7805, 0.5773], ["Zr", 0.0958, 0.8075, 0.5005], ["Zr", 0.0106, 0.2814, 0.7259], ["Zr", 0.0675, 0.9275, 0.589], ["Zr", 0.7493, 0.9702, 0.619], ["Zr", 0.3201, 0.1271, 0.7493], ["O", 0.7936, 0.6254, 0.5804], ["N", 0.1673, 0.9619, 0.5295], ["O", 0.1258, 0.226, 0.8649], ["N", 0.1045, 0.6669, 0.8016], ["Zr", 0.8947, 0.5368, 0.6172], ["O", 0.8677, 0.7045, 0.8059], ["O", 0.3087, 0.4121, 0.6539], ["N", 0.4002, 0.9098, 0.4654], ["O", 0.1346, 0.7421, 0.8789], ["O", 0.8591, 0.3356, 0.8688], ["N", 0.9243, 0.0299, 0.6012], ["Zr", 0.7207, 0.3079, 0.6544], ["O", 0.3254, 0.7829, 0.8066], ["O", 0.5757, 0.0772, 0.7288], ["Hf", 0.3576, 0.8855, 0.5301], ["O", 0.8591, 0.7895, 0.6538], ["O", 0.7464, 0.5479, 0.6635], ["Zr", 0.9954, 0.7807, 0.8386], ["N", 0.1441, 0.1693, 0.7628], ["O", 0.0585, 0.6689, 0.4641], ["O", 0.8632, 0.3536, 0.6166], ["N", 0.5552, 0.0372, 0.8676], ["O", 0.3792, 0.0369, 0.5608], ["O", 0.9482, 0.0959, 0.8283], ["O", 0.6693, 0.7692, 0.9171], ["O", 0.3321, 0.0862, 0.8792], ["O", 0.6011, 0.4528, 0.7821], ["Zr", 0.3788, 0.4566, 0.9074], ["O", 0.1873, 0.6957, 0.7183], ["O", 0.7986, 0.0927, 0.8969], ["Zr", 0.4191, 0.4508, 0.7877], ["O", 0.2702, 0.7415, 0.4938], ["N", 0.259, 0.5136, 0.5581], ["Zr", 0.4031, 0.4058, 0.5957], ["O", 0.512, 0.7679, 0.6797], ["N", 0.3724, 0.2757, 0.7876], ["O", 0.4337, 0.5662, 0.8418], ["O", 0.8291, 0.4736, 0.7829], ["O", 0.0218, 0.4386, 0.4876], ["O", 0.2464, 0.4742, 0.8065], ["Zr", 0.2388, 0.1989, 0.9175], ["Hf", 0.8087, 0.4505, 0.9175], ["Hf", 0.7028, 0.9241, 0.8867], ["N", 0.1536, 0.5934, 0.9833], ["N", 0.5996, 0.1109, 0.4582], ["O", 0.1696, 0.0703, 0.6101], ["Zr", 0.1175, 0.4048, 0.5374], ["O", 0.4907, 0.5793, 0.9241], ["O", 0.743, 0.7476, 0.4906], ["Zr", 0.4415, 0.787, 0.6173], ["Zr", 0.6406, 0.1788, 0.9108], ["Zr", 0.9695, 0.1887, 0.6213], ["O", 0.3946, 0.8827, 0.9791], ["O", 0.3767, 0.4813, 0.7274], ["O", 0.3387, 0.2447, 0.5814]]}, "definitions": "The barrier for holes is the channel's valence edge less the insulator's, and that for electrons is the insulator's conduction edge less the channel's. By our own rule, the glass's valence edge passes over one filled level for every 20 anions, which in oxides usually puts it 0.2 to 0.7 eV under the highest, and with nitrogen can put it further. Its conduction edge passes over up to as many empty levels that are spread over fewer than ten atoms.", "run_times": ["r²SCAN and HSE06 on the channel's crystal in our DFT code (8 atoms): 44 s on 16 vCPUs (Intel Xeon).", "melt, quench and vibrations of the glass with PET-MAD, 6 runs (96 atoms): 1,234 to 2,062 s each on 4 vCPUs (AMD EPYC, Intel Xeon).", "r²SCAN relaxation of the glass in our DFT code, 6 runs (96 atoms): 210 to 703 s each on 16 vCPUs (AMD EPYC, Intel Xeon).", "levels of the glass in our DFT code, once with HSE06 and twice with dielectric-dependent PBE0, 6 runs (96 atoms): 245 to 537 s each on 16 vCPUs (AMD EPYC, Intel Xeon).", "melt and quench of the insulator on the channel with PET-MAD, 10 runs (228 atoms): 616 to 1,154 s each on 16 vCPUs (AMD EPYC, Intel Xeon).", "r²SCAN relaxation of the stack in our DFT code, 10 runs (228 atoms): 273 to 1,086 s each on 16 vCPUs (AMD EPYC, Intel Xeon)."]}